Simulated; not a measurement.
{"material": "amorphous SiO₂/largely crystalline HfO₂ with an oxide layer of 50% Eu and 50% Lu, at 10.9×10¹⁴ cations/cm²", "family": "thinner and thicker dipole layers between amorphous silica and largely crystalline hafnia", "design": {"dopant": "Eu", "codopant": "Lu", "share": 50, "cations": 12}, "added_cations_1e14_per_cm2": {"Eu": 5.44, "Lu": 5.44}, "method": "Learned potentials made this structure. NEP89 quenched the two films, and PET-MAD relaxed them, and then, with every mass set to 25 u, melted the middle of the stack at 5000 K, held it at 3200 K for 4.5 ps, cooled it to 1400 K in 9 ps and then to 100 K, and relaxed it. r²SCAN in VASP at 420 eV (PAW, Γ point, dipole correction) then relaxed it for up to 12 steps, towards 0.12 eV/Å. Atoms tagged 0 stayed where the potentials put them, and those tagged 2 moved as one body. A threshold shift is the vacuum step of a blank, which is the same stack with a layer of HfO₂, less this stack's. The learned potential is poor for open 4f shells, so it melted Y in place of Eu, and only the DFT relaxation tells the two apart. There Eu is trivalent, with its 4f electrons held in the core, so their levels are left out of the gap. Our DFT code has no PAW file of Eu, Gd or Yb with 4f in the core, so VASP calculated these cells. The undoped ones are our DFT code's. The blank's layer has as many cations as this one. What HSE06 adds to the blank is taken from a blank with eight. No cell was tested for whether bonds still join the silica to the hafnia.", "check_against_measurements": "At this dose the method failed its check. With La, Al and Y, mean shifts from the blank were 0.37 V off, where predicting no shift gives 0.29, though the three came out in the measured order. From the stack with no layer, which wasn't the check's zero, they were 0.20 V off. The measured values were interpolated or scaled from other doses, and the other elements and quantities are unchecked at this one. No measured shift was compared for Eu. No measured shift was compared for Lu.", "limits": "There is no silicon channel, gate metal or fixed charge, and the layer was put at the interface by hand. The potentials have no explicit long-range electrostatics. PET-MAD's energies favour large dipoles more than r²SCAN's do, so it probably exaggerates differences between layers. The slab's free faces can set its gap. The melt's height is fixed by an assumed volume for each oxide, which the added thickness mostly repeats.", "note": "This is one small glass. Its step scatters from glass to glass by 0.6 to 1.2 V, depending on the layer, so only the mean of many is a prediction. A state's shares are of its weight inside VASP's PAW spheres, and another division would give other shares.", "zero_of_the_shifts": "The blank only adds HfO₂ to HfO₂, which should shift nothing, yet its vacuum step lies 0.41 ± 0.05 V from that of the stack with no layer, for an unknown cause. So the zero of these shifts is unsure by about that much, and those from the blank were mostly more negative than the measured ones.", "threshold_shift_of_all_cells_V": {"mean": -0.545, "standard_error": 0.083, "cells": 128, "mean_from_the_stack_with_no_layer": -0.135}, "r2SCAN": {"vacuum_step_hafnia_less_silica_eV": -1.589, "slab_gap_eV": 4.013, "highest_filled_state_shares": {"Si": 0.0, "O": 0.91, "Hf": 0.0, "Lu": 0.03, "Eu": 0.05}, "lowest_empty_state_shares": {"Si": 0.0, "O": 0.15, "Hf": 0.83, "Lu": 0.02, "Eu": 0.0}, "threshold_shift_V": 0.326, "largest_force_left_eV_per_angstrom": 0.699, "dopants": {"Eu": {"effective_coordination_number": 5.02, "oxygen_bond_angstrom": 2.302, "share_of_its_oxygens_on_Si": 0.46, "share_of_its_oxygens_on_Hf": 0.43}, "Lu": {"effective_coordination_number": 5.06, "oxygen_bond_angstrom": 2.178, "share_of_its_oxygens_on_Si": 0.32, "share_of_its_oxygens_on_Hf": 0.57}}, "Si_O_Si_bridges": 40, "oxygens_on_one_Si": 16, "O_O_bonds": 0}, "structure_from_the_learned_potentials": {"cell_angstrom": [10.5, 10.5, 31.0], "elements": "Si Si O O Si O Si O Si Si O O O O O O Si O O Si O O Si O O O O O Si O O O O Si O O Si Si O O Si O Si Si O O Si Si O O O O O O Si O O O O O O O Si O O Si O Si Si O O Si O O O Hf Hf O Hf Hf O Hf Hf O O O O O O Hf O O O O O O O O O Hf Hf O O O Hf Hf O O O Hf O O O O Hf O Hf O O Hf Hf O Hf Hf Hf Hf O O O O O Hf O Hf O O O O O Hf O O O Hf O O O Lu Eu Eu O O O Eu Lu O O Lu O Eu O O O O O Lu O Eu O Eu Lu Lu O O", "tags": "101011110001111000100001101100000001100111100011101010011100011000010001112212221112122122111221222121121112122221211122121121211122221121211122111111111111111111111111111111", "positions_angstrom": [[6.891, 3.814, 13.225], [3.743, 7.962, 6.416], [10.013, 8.59, 16.146], [6.683, 7.696, 8.311], [6.028, 7.495, 16.664], [1.256, 7.883, 9.716], [7.912, 0.914, 13.922], [2.73, 5.637, 9.501], [7.82, 4.75, 7.469], [2.595, 2.684, 7.745], [5.491, 1.182, 6.582], [2.893, 2.887, 12.24], [4.97, 8.435, 12.643], [9.179, 0.615, 14.904], [5.968, 9.685, 10.481], [7.615, 5.301, 8.987], [2.109, 6.927, 8.725], [10.08, 1.79, 8.581], [6.05, 6.939, 10.671], [6.416, 6.373, 9.195], [4.412, 10.348, 8.544], [3.906, 3.559, 8.064], [4.159, 0.345, 7.008], [8.328, 0.415, 12.405], [6.712, 0.001, 14.54], [9.396, 4.462, 7.305], [5.456, 3.191, 12.747], [4.558, 1.341, 10.95], [6.806, 7.455, 6.699], [1.114, 6.364, 7.593], [6.284, 1.548, 9.078], [2.072, 2.208, 9.181], [2.573, 7.153, 5.563], [4.028, 4.717, 9.185], [5.128, 5.672, 8.532], [0.131, 3.84, 10.049], [10.12, 8.049, 9.84], [6.64, 1.864, 7.513], [7.368, 5.939, 6.443], [0.498, 3.514, 13.031], [1.423, 2.229, 12.512], [7.76, 4.614, 12.132], [8.869, 9.406, 12.119], [9.496, 8.738, 6.771], [3.752, 9.564, 6.116], [1.523, 3.654, 7.072], [4.374, 2.828, 11.592], [0.557, 2.351, 9.75], [4.54, 4.028, 10.536], [0.493, 5.216, 5.376], [7.541, 8.379, 12.11], [6.892, 3.44, 7.236], [7.616, 2.518, 13.914], [9.544, 8.254, 8.332], [1.056, 6.641, 6.001], [9.542, 6.797, 10.646], [9.683, 9.371, 10.718], [0.684, 1.591, 11.216], [3.296, 7.754, 7.98], [2.926, 1.389, 6.854], [8.011, 1.134, 7.116], [9.619, 8.733, 13.378], [0.395, 4.572, 14.339], [10.473, 7.84, 5.818], [5.292, 7.533, 6.083], [9.605, 1.288, 7.087], [10.063, 10.273, 6.706], [5.29, 0.468, 9.777], [0.107, 3.94, 6.368], [7.954, 8.522, 6.229], [10.096, 2.412, 5.979], [6.011, 8.387, 11.452], [0.666, 9.076, 21.991], [8.042, 3.556, 20.443], [1.875, 4.028, 23.807], [8.595, 0.527, 25.189], [1.914, 8.944, 20.332], [4.593, 7.533, 23.614], [3.348, 0.529, 25.199], [6.009, 2.279, 24.089], [1.87, 4.971, 14.872], [10.221, 8.008, 18.039], [3.64, 3.688, 18.36], [9.846, 4.031, 23.603], [0.619, 7.342, 19.952], [9.844, 0.53, 23.607], [4.644, 2.282, 25.565], [5.445, 4.143, 19.435], [4.594, 0.533, 23.611], [0.762, 5.779, 24.089], [8.593, 0.843, 20.298], [6.178, 7.633, 19.928], [8.283, 4.263, 17.938], [9.843, 7.53, 23.604], [1.874, 7.531, 23.809], [4.449, 3.482, 16.58], [9.892, 2.282, 25.563], [7.452, 9.28, 25.613], [7.452, 5.775, 25.618], [7.513, 9.247, 19.745], [6.009, 9.279, 24.091], [1.152, 0.348, 20.335], [9.872, 2.197, 18.198], [2.201, 2.279, 25.624], [9.675, 7.362, 21.445], [10.038, 0.399, 21.517], [3.002, 7.069, 20.955], [2.202, 9.28, 25.623], [6.215, 0.336, 19.528], [3.346, 7.529, 25.201], [7.124, 0.529, 23.797], [4.594, 4.037, 23.613], [1.874, 0.529, 23.811], [5.97, 9.321, 21.995], [0.761, 2.279, 24.092], [5.704, 2.374, 21.939], [9.689, 4.098, 21.459], [8.484, 5.807, 21.503], [9.893, 9.275, 25.563], [8.598, 7.526, 25.19], [1.844, 5.614, 20.149], [7.451, 2.277, 25.612], [8.052, 2.217, 18.944], [4.868, 7.713, 21.407], [0.76, 9.278, 24.092], [10.354, 4.16, 17.552], [7.124, 4.029, 23.799], [0.348, 6.194, 17.314], [5.655, 5.807, 21.878], [0.592, 5.695, 21.96], [7.121, 7.527, 23.805], [3.346, 4.029, 25.2], [9.893, 5.776, 25.56], [8.597, 4.027, 25.188], [0.12, 2.315, 21.95], [3.795, 9.413, 20.585], [4.644, 5.78, 25.575], [6.346, 6.13, 17.47], [2.201, 5.78, 25.62], [4.862, 4.052, 21.396], [8.688, 9.112, 21.387], [8.694, 7.342, 19.341], [4.646, 9.282, 25.569], [6.007, 5.777, 24.096], [6.148, 9.009, 17.374], [4.128, 0.596, 15.72], [6.845, 1.923, 17.324], [0.629, 9.871, 14.762], [2.379, 6.688, 16.136], [4.366, 9.229, 14.563], [4.554, 7.444, 15.971], [3.033, 4.006, 20.613], [8.815, 9.63, 18.256], [6.587, 4.06, 16.462], [2.697, 2.117, 15.502], [2.306, 8.482, 14.875], [3.622, 1.637, 18.728], [9.715, 4.942, 11.457], [1.396, 0.693, 16.246], [1.3, 1.099, 18.276], [7.191, 7.671, 15.481], [1.78, 3.197, 17.445], [1.662, 1.192, 13.71], [2.82, 5.591, 18.362], [10.03, 5.736, 13.592], [5.176, 0.63, 17.588], [10.064, 3.938, 15.575], [8.093, 9.678, 16.163], [6.791, 4.916, 14.441], [8.15, 6.809, 13.719], [7.272, 5.657, 19.54], [4.976, 0.513, 21.249], [1.44, 9.106, 18.354], [0.197, 4.455, 19.686]]}, "structure_after_r2SCAN": {"cell_angstrom": [10.5, 10.5, 31.0], "elements": "Si Si O O Si O Si O Si Si O O O O O O Si O O Si O O Si O O O O O Si O O O O Si O O Si Si O O Si O Si Si O O Si Si O O O O O O Si O O O O O O O Si O O Si O Si Si O O Si O O O Hf Hf O Hf Hf O Hf Hf O O O O O O Hf O O O O O O O O O Hf Hf O O O Hf Hf O O O Hf O O O O Hf O Hf O O Hf Hf O Hf Hf Hf Hf O O O O O Hf O Hf O O O O O Hf O O O Hf O O O Lu Eu Eu O O O Eu Lu O O Lu O Eu O O O O O Lu O Eu O Eu Lu Lu O O", "tags": "101011110001111000100001101100000001100111100011101010011100011000010001112212221112122122111221222121121112122221211122121121211122221121211122111111111111111111111111111111", "positions_angstrom": [[6.867, 3.816, 13.196], [3.743, 7.962, 6.416], [9.974, 8.565, 16.149], [6.683, 7.696, 8.311], [5.994, 7.414, 16.618], [1.27, 7.896, 9.712], [7.937, 0.928, 13.859], [2.729, 5.638, 9.498], [7.82, 4.75, 7.469], [2.595, 2.684, 7.745], [5.491, 1.182, 6.582], [2.858, 2.853, 12.248], [4.896, 8.314, 12.586], [9.191, 0.624, 14.859], [5.941, 9.682, 10.487], [7.615, 5.301, 8.987], [2.109, 6.927, 8.725], [10.08, 1.79, 8.581], [6.098, 6.928, 10.677], [6.416, 6.373, 9.195], [4.412, 10.348, 8.544], [3.906, 3.559, 8.064], [4.159, 0.345, 7.008], [8.386, 0.453, 12.344], [6.713, 0.017, 14.417], [9.396, 4.462, 7.305], [5.441, 3.169, 12.726], [4.53, 1.342, 10.934], [6.806, 7.455, 6.699], [1.114, 6.364, 7.593], [6.284, 1.548, 9.078], [2.072, 2.208, 9.181], [2.573, 7.153, 5.563], [4.028, 4.717, 9.185], [5.128, 5.672, 8.532], [0.137, 3.797, 10.091], [10.132, 8.035, 9.833], [6.64, 1.864, 7.513], [7.368, 5.939, 6.443], [0.416, 3.369, 13.034], [1.406, 2.14, 12.506], [7.742, 4.643, 12.122], [8.88, 9.423, 12.089], [9.496, 8.738, 6.771], [3.752, 9.564, 6.116], [1.523, 3.654, 7.072], [4.338, 2.82, 11.589], [0.561, 2.312, 9.76], [4.504, 4.031, 10.548], [0.493, 5.216, 5.376], [7.528, 8.431, 12.109], [6.892, 3.44, 7.236], [7.633, 2.535, 13.867], [9.544, 8.254, 8.332], [1.056, 6.641, 6.001], [9.578, 6.77, 10.647], [9.684, 9.355, 10.69], [0.693, 1.506, 11.195], [3.296, 7.754, 7.98], [2.926, 1.389, 6.854], [8.011, 1.134, 7.116], [9.645, 8.752, 13.344], [0.336, 4.428, 14.331], [10.473, 7.84, 5.818], [5.292, 7.533, 6.083], [9.605, 1.288, 7.087], [10.063, 10.273, 6.706], [5.284, 0.47, 9.777], [0.107, 3.94, 6.368], [7.954, 8.522, 6.229], [10.096, 2.412, 5.979], [6.004, 8.381, 11.445], [0.687, 8.927, 21.955], [8.041, 3.409, 20.463], [1.874, 3.906, 23.748], [8.593, 0.405, 25.13], [1.913, 8.796, 20.294], [4.592, 7.411, 23.555], [3.347, 0.407, 25.14], [6.008, 2.157, 24.03], [1.841, 4.74, 14.848], [10.174, 7.919, 18.018], [3.634, 3.61, 18.322], [9.844, 3.909, 23.544], [0.614, 7.217, 19.906], [9.843, 0.408, 23.548], [4.643, 2.16, 25.506], [5.449, 4.066, 19.393], [4.592, 0.411, 23.552], [0.76, 5.657, 24.03], [8.612, 0.724, 20.288], [6.176, 7.523, 19.913], [8.27, 4.169, 17.992], [9.842, 7.408, 23.545], [1.873, 7.409, 23.75], [4.435, 3.369, 16.554], [9.891, 2.16, 25.504], [7.451, 9.158, 25.554], [7.45, 5.653, 25.559], [7.504, 9.139, 19.828], [6.008, 9.157, 24.032], [1.199, 0.192, 20.36], [9.835, 2.108, 18.187], [2.2, 2.157, 25.565], [9.685, 7.23, 21.404], [10.065, 0.273, 21.482], [3.007, 6.949, 20.891], [2.201, 9.158, 25.564], [6.217, 0.224, 19.521], [3.345, 7.407, 25.142], [7.122, 0.407, 23.738], [4.593, 3.915, 23.554], [1.872, 0.407, 23.752], [5.984, 9.21, 21.935], [0.76, 2.157, 24.033], [5.657, 2.258, 21.892], [9.694, 3.97, 21.415], [8.505, 5.676, 21.481], [9.892, 9.153, 25.504], [8.596, 7.404, 25.131], [1.839, 5.504, 20.117], [7.449, 2.155, 25.553], [8.034, 2.093, 18.948], [4.856, 7.597, 21.368], [0.759, 9.156, 24.033], [10.308, 4.069, 17.548], [7.123, 3.907, 23.74], [0.275, 6.097, 17.308], [5.646, 5.689, 21.831], [0.604, 5.579, 21.915], [7.119, 7.405, 23.746], [3.345, 3.907, 25.141], [9.891, 5.654, 25.501], [8.596, 3.904, 25.129], [0.135, 2.191, 21.909], [3.781, 9.297, 20.607], [4.642, 5.658, 25.516], [6.427, 6.108, 17.478], [2.199, 5.658, 25.561], [4.853, 3.944, 21.336], [8.729, 9.003, 21.406], [8.688, 7.247, 19.385], [4.644, 9.16, 25.51], [6.005, 5.655, 24.037], [5.962, 8.97, 17.251], [4.122, 0.573, 15.742], [6.887, 1.755, 17.291], [0.61, 9.832, 14.757], [2.349, 6.55, 16.085], [4.417, 9.16, 14.558], [4.539, 7.223, 15.892], [3.028, 3.913, 20.572], [8.758, 9.503, 18.303], [6.598, 3.968, 16.438], [2.675, 2.063, 15.488], [2.292, 8.491, 14.949], [3.653, 1.578, 18.764], [9.704, 4.915, 11.448], [1.392, 0.629, 16.219], [1.299, 1.03, 18.302], [7.159, 7.66, 15.452], [1.763, 3.136, 17.436], [1.675, 1.097, 13.696], [2.812, 5.498, 18.342], [10.058, 5.651, 13.576], [5.171, 0.579, 17.597], [9.969, 3.868, 15.583], [8.032, 9.733, 16.176], [6.732, 4.909, 14.409], [8.134, 6.778, 13.675], [7.276, 5.564, 19.544], [4.963, 0.398, 21.21], [1.404, 8.986, 18.33], [0.195, 4.346, 19.655]]}, "run_times": ["melt and quench of 2 cells with the learned potential PET-MAD, 64 runs (174 atoms): 2,977 to 5,186 s each on 4 vCPUs (AMD EPYC, Intel Xeon).", "r²SCAN relaxation in VASP, 128 runs (174 atoms): 2,202 to 7,858 s each on 16 vCPUs (AMD EPYC, Intel Xeon).", "HSE06 single point in VASP, 4 runs (174 atoms): 1,638 to 2,605 s each on 16 vCPUs (AMD EPYC, Intel Xeon)."]}